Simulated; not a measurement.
{"formula": "Sc3AgAl3Si2", "space_group": "P-62m", "property": "surface energy and work function", "of": {"face": "(1 0 -1 0)", "terminations": ["Al, with Si at 0.48 Å beneath it as cut", "ScAgAl, with Al at 1.44 Å beneath it as cut"]}, "method": {"name": "r²SCAN on a slab", "program": "dft", "known_error": "In our r²SCAN tests, work functions were 0.2 eV too low on average and up to 0.7 (37 faces of 16 crystals), and five elements' mean surface energies within 21% of measurement; compounds' are untested."}, "notes": ["The surface stress is rough: in our test on one face of a metal, it went from 0.8 to 1.9 N/m with the mesh and the thickness.", "The cut breaks 14.7 Sc–Al (3.19 Å), 7.4 Ag–Al (2.63 Å), 7.4 Al–Al (2.89 Å), 7.4 Sc–Sc (3.46 Å), 7.4 Sc–Si (2.85 Å), 3.7 Al–Si (2.55 Å) and 3.7 Sc–Ag (2.81 Å) bonds per nm², for the two new faces together.", "The slab's two sides differ, so its energy and stress are their means, and any pair of numbers is in the order of the terminations.", "The slab is bare and stoichiometric. A learned potential (PET-OMat) chose its cut and starting positions, from which r²SCAN relaxed it, with its middle held. A reconstruction may have been missed, and no other thickness was tried."], "values": {"mean_surface_energy_J_per_m2": 1.35, "work_function_eV": [4.4, 3.91], "mean_tensile_surface_stress_averaged_over_directions_N_per_m": 1.8, "outer_atoms_move_out_from_slab_middle_A": [{"Al": 0.02}, {"Al": 0.03, "Ag": -0.01, "Sc": -0.14}]}, "structure": {"cell": {"a": 6.679, "c": 4.073}, "sites": [["Sc", "3f", 0.4212, 0, 0], ["Ag", "1a", 0, 0, 0], ["Al", "3g", 0.7506, 0, 0.5], ["Si", "2d", "1/3", "2/3", 0.5]], "relaxed_in": "r²SCAN", "starting_structure": "a guess, made by putting other elements into another crystal's structure, and relaxing or resizing it with learned potentials", "slab": {"atoms": 27, "thickness_A": 17.4, "surface_cell": {"a": 4.07, "b": 6.68, "gamma": 90.0}}}, "ground_state": {"method": "r²SCAN", "program": "dft", "energy_above_hull_meV_per_atom": 13, "magnetic_order": "none"}, "notes_on_the_results": {"notes": ["Another cut of this face gives 1.32 J/m², as the mean of its two sides.", "Another cut of this face gives 1.33 J/m²."]}, "run_times": {"this_property": ["The learned potential PET-OMat, first guess at the structure, which DFT may not use (9 atoms): 6 s on 4 vCPUs (AMD EPYC).", "The learned potential PET-OMat, screening and relaxations of candidate slabs, 3 runs (at most 112 atoms): from 53 s (1 face) to 2.4 min (11 faces) on 16 vCPUs, summing to 4.5 min.", "r²SCAN relaxation in a fixed cell, 6 runs (cell with vacuum): from 51 s (27 atoms, 54 k-points, 4 steps) to 2.0 min (54 atoms, 27 k-points, 5 steps) on 16 vCPUs (Intel Xeon), summing to 7.1 min.", "r²SCAN single point, 7 runs: from 38 s (36 atoms, 49 k-points, cell with vacuum) to 2.2 min (54 atoms, 70 k-points, cell with vacuum) on 16 vCPUs (Intel Xeon), summing to 8.1 min.", "r²SCAN single point, 3 runs (9 atoms): from 53 s (1,400 k-points) to 2.1 min (1,512 k-points) on 4 vCPUs (Intel Xeon), summing to 4.9 min.", "Together these used 5.6 vCPU-hours.", "These runs were for 6 cuts of its faces together."]}}